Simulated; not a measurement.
{"formula": "Sr2ScTaO6", "space_group": "C2/m", "property": "band gap under pressure", "method": {"name": "r²SCAN, from cells of slightly less and more volume with the shape and atoms relaxed, at 0 K", "program": "dft", "known_error": "In our tests of r²SCAN on nine mostly stiff crystals without moments, the gap's dE/d ln V was on average 1.0 eV from the measured one and its dE/dP 7 meV per GPa, though a soft crystal's error per GPa can be many times that."}, "notes": ["The slopes leave out spin–orbit coupling, which can change them.", "The remaining notes are on the crystal's structure and ground state.", "In a wide-gap oxide of Ti, V, Nb, Ta, Mo or W, the gap in r²SCAN is typically 0 to 15% below the measured edge of absorption, by our tests."], "caution": "Some of these results are doubtful; see the notes after them.", "structure": {"cell": {"a": 9.852, "b": 5.699, "c": 5.729, "beta": 125.45}, "sites": [["Sr", "4i", 0.2498, 0, 0.744], ["Sc", "2a", 0, 0, 0], ["Ta", "2d", 0, 0.5, 0.5], ["O", "4i", 0.257, 0, 0.1916], ["O", "8j", 0.035, 0.2557, 0.2923]], "relaxed_in": "r²SCAN", "starting_structure": "a calculated one from the Alexandria database"}, "values": {"gap_slope_with_pressure_meV_per_GPa": 16.5, "gap_slope_with_log_volume_eV": -2.71, "least_direct_gap_slope_with_log_volume_eV": -3.12, "hydrostatic_bulk_modulus_GPa": 165}, "ground_state": {"method": "r²SCAN", "program": "dft", "energy_above_hull_meV_per_atom": 0, "band_gap_eV": 3.94, "band_gap_with_spin_orbit_eV": 3.9, "magnetic_order": "none"}, "notes_on_the_results": {"notes": ["With 2% less and more volume (steps of 0.02 in ln V), and the shape and atoms relaxed, the pressure changes by +3.43 and −3.15 GPa, which is a bulk modulus of 165 GPa. Each 1% of volume changes a by 0.34%, b by 0.36% and c by 0.28%, and the angles too.", "The r²SCAN gap changes by +54 meV when squeezed and by −55 meV when stretched, so dE/d ln V is −2.71 eV and dE/dP is 16.5 meV per GPa.", "The least direct gap changes by +62 meV when squeezed and by −63 meV when stretched, so its dE/d ln V is −3.12 eV and its dE/dP is 18.9 meV per GPa.", "Its elastic constants didn't settle whether the structure is mechanically stable, and these results are for it with its symmetry kept."]}, "run_times": {"this_property": ["r²SCAN relaxation in a fixed cell, 7 runs (10 atoms, 300 k-points): from 8 s (1 step) to 16 s (4 steps) on 16 vCPUs (AMD EPYC), summing to 89 s.", "r²SCAN single point with band energies, 3 runs (10 atoms, 4×4×4 k-mesh, bands at 74 k-points): 14 to 15 s each on 4 vCPUs (AMD EPYC), summing to 43 s.", "Together these used 27 vCPU-minutes."]}}